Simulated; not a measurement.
{"material": "amorphous SiO₂/largely crystalline HfO₂ with an oxide layer of 75% Be and 25% Ge", "family": "dipole layers between amorphous silica and largely crystalline hafnia", "design": {"dopant": "Be", "codopant": "Ge", "share": 25}, "added_cations_1e14_per_cm2": {"Be": 5.44, "Ge": 1.81}, "method": "Learned potentials made this structure. NEP89 quenched the two films, and PET-MAD relaxed them, and then, with every mass set to 25 u, melted the middle of the stack at 5000 K, held it at 3200 K for 4.5 ps, cooled it to 1400 K in 9 ps and then to 100 K, and relaxed it. r²SCAN at 500 eV (PAW, Γ point, dipole correction) then relaxed it for up to 12 steps, towards 0.12 eV/Å. Atoms tagged 0 stayed where the potentials put them, and those tagged 2 moved as one body. The undoped stacks' and crystalline oxides' values were calculated beforehand in the DFT code, with the same PAW files. A threshold shift is the vacuum step of a blank, which is the same stack with a layer of HfO₂, less this stack's.", "check_against_measurements": "This method missed its check: for six elements, differences between mean shifts were 0.32 V off, where 0.25 was allowed and predicting no change gives 0.44. That supports a large change's direction, and not its size. The other quantities are unchecked. No measured shift was compared for Be. No measured shift was compared for Ge.", "limits": "There is no silicon channel, gate metal or fixed charge, and the layer was put at the interface by hand. The potentials have no explicit long-range electrostatics. PET-MAD's energies favour large dipoles more than r²SCAN's do, so it probably exaggerates differences between layers. The slab's free faces can set its gap. The melt's height is fixed by an assumed volume for each oxide, which the added thickness mostly repeats.", "note": "This is one small glass. Its step scatters from glass to glass by 0.6 to 1.2 V, depending on the layer, so only the mean of many is a prediction. A state's shares are as the DFT code divides it among the atoms, and another division would give other shares.", "zero_of_the_shifts": "The blank only adds HfO₂ to HfO₂, which should shift nothing, yet its vacuum step lies 0.26 ± 0.05 V from that of the stack with no layer, for an unknown cause. So the zero of these shifts is unsure by about that much, and those from the blank were mostly more negative than the measured ones.", "threshold_shift_of_all_cells_V": {"mean": 0.095, "standard_error": 0.079, "cells": 124, "mean_from_the_stack_with_no_layer": 0.355}, "r2SCAN": {"vacuum_step_hafnia_less_silica_eV": -0.488, "slab_gap_eV": 4.483, "highest_filled_state_shares": {"Si": 0.0, "O": 0.95, "Hf": 0.05, "Be": 0.0, "Ge": 0.0}, "lowest_empty_state_shares": {"Si": 0.04, "O": 0.51, "Hf": 0.4, "Be": 0.03, "Ge": 0.01}, "threshold_shift_V": -0.76, "largest_force_left_eV_per_angstrom": 0.104, "dopants": {"Be": {"effective_coordination_number": 2.79, "oxygen_bond_angstrom": 1.554, "share_of_its_oxygens_on_Si": 0.36, "share_of_its_oxygens_on_Hf": 0.57}, "Ge": {"effective_coordination_number": 3.95, "oxygen_bond_angstrom": 1.749, "share_of_its_oxygens_on_Si": 0.12, "share_of_its_oxygens_on_Hf": 0.75}}, "Si_O_Si_bridges": 45, "oxygens_on_one_Si": 6, "O_O_bonds": 0}, "structure_from_the_learned_potentials": {"cell_angstrom": [10.5, 10.5, 28.0], "elements": "Si O O O O O O Si O Si O O Si O Si Si O O O O O O O Si O Si Si Si O Si O O Si O Si O O O Si Si O O O O O O Si Si O O O O O O Si Si O O O O O Si Si O O O O Si O Si O Si Hf O O Hf O O Hf Hf Hf O O Hf O O Hf O O O O O O Hf Hf O O Hf O O O O O O O O Hf O O Hf O O Hf Hf O O Hf O O O O O O Hf O Hf O O O Hf O O O Hf Hf Hf Hf O O O O O Hf Hf Be O Be Be O O O Be Ge O O O Be Be Ge O O O", "tags": "111010101010111010011001010101100011111010010110000111001101001101000001211112221112221121212212111211121112221221221211222121111212212121212222111111111111111111", "positions_angstrom": [[7.225, 4.007, 12.033], [3.521, 10.104, 10.623], [1.996, 5.85, 17.17], [4.388, 4.452, 6.106], [10.13, 8.386, 12.002], [7.135, 4.186, 6.039], [1.903, 1.462, 11.676], [8.097, 5.47, 6.415], [6.898, 2.433, 12.283], [2.338, 1.19, 5.85], [6.442, 1.15, 9.865], [5.652, 2.505, 7.483], [5.58, 7.639, 9.666], [6.795, 6.592, 9.973], [10.032, 3.426, 12.943], [0.326, 8.301, 8.475], [8.29, 10.065, 11.112], [5.387, 7.601, 8.084], [7.51, 8.94, 7.017], [6.068, 10.392, 12.232], [2.262, 8.307, 11.943], [2.685, 3.723, 7.818], [7.8, 0.941, 7.608], [0.537, 1.61, 10.813], [9.202, 10.196, 5.462], [5.767, 1.424, 12.818], [0.176, 9.542, 5.793], [0.972, 8.155, 12.883], [9.549, 5.746, 5.714], [3.34, 1.171, 11.009], [0.89, 4.328, 12.626], [5.148, 8.707, 5.822], [6.307, 1.23, 8.255], [0.181, 9.492, 7.407], [2.87, 8.612, 10.478], [10.15, 2.742, 14.359], [9.567, 8.368, 9.481], [4.03, 7.515, 10.169], [7.283, 5.246, 9.18], [5.132, 10.328, 6.078], [8.63, 4.312, 12.799], [1.743, 5.409, 5.878], [5.978, 4.854, 8.32], [1.117, 6.706, 13.578], [0.517, 6.892, 7.685], [3.469, 1.974, 9.597], [1.877, 5.258, 13.522], [0.481, 6.482, 6.111], [0.49, 7.967, 5.325], [2.345, 2.781, 5.393], [3.814, 0.568, 5.533], [6.169, 9.081, 9.988], [1.698, 8.502, 9.363], [9.933, 2.362, 11.692], [2.765, 4.144, 6.248], [6.256, 7.944, 6.753], [7.505, 4.229, 10.431], [1.832, 4.738, 15.06], [8.501, 5.274, 7.99], [4.369, 1.799, 12.09], [6.557, 0.323, 5.415], [7.849, 10.387, 6.346], [6.772, 10.312, 10.735], [0.148, 0.079, 10.451], [1.267, 0.123, 5.221], [0.907, 2.425, 9.454], [5.297, 0.058, 7.704], [2.272, 2.344, 8.564], [1.971, 1.234, 7.434], [5.749, 4.013, 6.929], [7.004, 6.656, 6.134], [9.669, 9.336, 10.781], [10.019, 2.251, 22.344], [4.495, 0.374, 18.641], [7.211, 4.111, 19.129], [0.67, 5.674, 18.749], [9.875, 0.322, 18.472], [3.621, 4.0, 22.771], [2.179, 7.498, 21.249], [4.77, 5.748, 22.337], [3.49, 4.101, 16.833], [6.264, 9.036, 14.461], [4.519, 5.875, 17.001], [10.018, 5.75, 22.352], [6.019, 5.749, 20.752], [6.061, 0.498, 22.718], [0.623, 2.308, 18.63], [1.875, 4.051, 19.177], [8.87, 7.501, 22.779], [4.702, 7.496, 19.061], [8.873, 0.507, 22.779], [1.812, 0.574, 19.044], [8.871, 3.999, 22.774], [4.768, 9.246, 22.342], [0.659, 9.227, 18.638], [0.769, 9.243, 20.767], [3.727, 10.488, 15.405], [8.491, 4.031, 17.531], [9.941, 7.427, 18.904], [0.812, 4.002, 22.717], [6.238, 0.279, 16.811], [7.213, 7.412, 19.054], [10.015, 5.56, 16.807], [3.297, 9.247, 20.955], [1.943, 7.441, 19.156], [3.481, 5.383, 13.04], [3.374, 7.479, 17.622], [8.548, 2.251, 20.955], [0.813, 0.5, 22.717], [7.434, 7.5, 21.245], [9.751, 2.413, 16.974], [3.621, 7.498, 22.77], [10.02, 9.25, 22.354], [5.864, 5.721, 18.615], [8.548, 9.252, 20.968], [3.293, 5.749, 20.954], [8.28, 0.668, 17.216], [0.776, 2.249, 20.761], [4.702, 3.917, 18.534], [7.143, 0.55, 19.121], [0.767, 5.753, 20.765], [3.3, 2.247, 20.96], [6.062, 4.005, 22.717], [5.689, 2.057, 18.526], [3.622, 0.496, 22.773], [5.996, 9.271, 18.557], [9.214, 0.347, 15.406], [7.389, 5.731, 17.11], [2.064, 2.595, 17.225], [7.436, 0.501, 21.251], [2.254, 9.196, 17.342], [8.546, 5.751, 20.964], [6.061, 7.495, 22.713], [8.623, 7.361, 17.458], [7.432, 4.002, 21.245], [2.944, 0.684, 17.127], [4.768, 2.248, 22.35], [10.306, 8.545, 16.645], [6.022, 2.255, 20.767], [0.916, 9.264, 14.041], [0.812, 7.501, 22.727], [6.022, 9.244, 20.76], [2.183, 3.998, 21.244], [2.185, 0.497, 21.246], [4.599, 4.411, 13.612], [1.086, 0.725, 15.974], [5.872, 8.763, 13.058], [10.301, 1.808, 15.548], [5.848, 4.796, 12.628], [4.465, 2.19, 16.768], [9.877, 4.025, 18.958], [0.924, 5.447, 16.089], [0.163, 9.817, 15.486], [4.951, 8.607, 16.862], [7.808, 9.124, 17.374], [4.493, 3.78, 14.97], [4.941, 6.193, 12.47], [5.01, 2.377, 15.33], [5.336, 9.874, 15.6], [5.719, 1.419, 14.4], [7.226, 2.484, 17.168], [5.436, 7.55, 12.375]]}, "structure_after_r2SCAN": {"cell_angstrom": [10.5, 10.5, 28.0], "elements": "Si O O O O O O Si O Si O O Si O Si Si O O O O O O O Si O Si Si Si O Si O O Si O Si O O O Si Si O O O O O O Si Si O O O O O O Si Si O O O O O Si Si O O O O Si O Si O Si Hf O O Hf O O Hf Hf Hf O O Hf O O Hf O O O O O O Hf Hf O O Hf O O O O O O O O Hf O O Hf O O Hf Hf O O Hf O O O O O O Hf O Hf O O O Hf O O O Hf Hf Hf Hf O O O O O Hf Hf Be O Be Be O O O Be Ge O O O Be Be Ge O O O", "tags": "111010101010111010011001010101100011111010010110000111001101001101000001211112221112221121212212111211121112221221221211222121111212212121212222111111111111111111", "positions_angstrom": [[7.318, 4.072, 12.038], [3.568, 10.136, 10.577], [2.222, 6.002, 17.242], [4.388, 4.452, 6.106], [10.171, 8.44, 12.072], [7.135, 4.186, 6.039], [1.978, 1.486, 11.684], [8.097, 5.47, 6.415], [6.976, 2.498, 12.24], [2.338, 1.19, 5.85], [6.466, 1.158, 9.86], [5.652, 2.505, 7.483], [5.588, 7.664, 9.668], [6.788, 6.599, 9.963], [10.14, 3.539, 12.993], [0.326, 8.301, 8.475], [8.306, 10.06, 11.126], [5.387, 7.601, 8.084], [7.51, 8.94, 7.017], [6.116, 10.449, 12.24], [2.279, 8.398, 11.921], [2.685, 3.723, 7.818], [7.8, 0.941, 7.608], [0.592, 1.65, 10.862], [9.202, 10.196, 5.462], [5.843, 1.502, 12.804], [0.176, 9.542, 5.793], [1.042, 8.263, 12.929], [9.549, 5.746, 5.714], [3.401, 1.198, 10.989], [0.988, 4.459, 12.677], [5.148, 8.707, 5.822], [6.307, 1.23, 8.255], [0.181, 9.492, 7.407], [2.888, 8.656, 10.455], [10.275, 2.896, 14.423], [9.614, 8.386, 9.53], [4.044, 7.542, 10.177], [7.291, 5.258, 9.176], [5.132, 10.328, 6.078], [8.712, 4.388, 12.82], [1.743, 5.409, 5.878], [5.978, 4.854, 8.32], [1.245, 6.832, 13.641], [0.517, 6.892, 7.685], [3.493, 1.99, 9.57], [1.989, 5.376, 13.58], [0.481, 6.482, 6.111], [0.49, 7.967, 5.325], [2.345, 2.781, 5.393], [3.814, 0.568, 5.533], [6.196, 9.103, 9.972], [1.725, 8.527, 9.328], [10.046, 2.452, 11.762], [2.765, 4.144, 6.248], [6.256, 7.944, 6.753], [7.589, 4.279, 10.433], [1.987, 4.878, 15.118], [8.501, 5.274, 7.99], [4.45, 1.826, 12.045], [6.557, 0.323, 5.415], [7.849, 10.387, 6.346], [6.795, 10.325, 10.74], [0.167, 0.123, 10.519], [1.267, 0.123, 5.221], [0.926, 2.436, 9.473], [5.297, 0.058, 7.704], [2.272, 2.344, 8.564], [1.971, 1.234, 7.434], [5.749, 4.013, 6.929], [7.004, 6.656, 6.134], [9.708, 9.364, 10.831], [10.204, 2.437, 22.43], [4.723, 0.568, 18.699], [7.396, 4.276, 19.21], [0.88, 5.848, 18.835], [10.09, 0.499, 18.542], [3.806, 4.186, 22.857], [2.364, 7.684, 21.335], [4.954, 5.934, 22.423], [3.713, 4.27, 16.904], [6.358, 9.117, 14.48], [4.741, 6.051, 17.072], [10.202, 5.936, 22.439], [6.204, 5.935, 20.838], [6.246, 0.684, 22.804], [0.832, 2.487, 18.709], [2.072, 4.232, 19.259], [9.054, 7.687, 22.865], [4.9, 7.668, 19.152], [9.058, 0.693, 22.865], [2.022, 0.762, 19.121], [9.055, 4.185, 22.86], [4.953, 9.432, 22.429], [0.874, 9.41, 18.721], [0.954, 9.43, 20.853], [3.921, 10.626, 15.486], [8.701, 4.213, 17.618], [10.147, 7.612, 18.996], [0.997, 4.188, 22.803], [6.473, 0.449, 16.803], [7.414, 7.598, 19.144], [10.237, 5.732, 16.899], [3.482, 9.433, 21.041], [2.145, 7.611, 19.23], [3.59, 5.478, 13.061], [3.586, 7.648, 17.712], [8.733, 2.437, 21.041], [0.998, 0.686, 22.803], [7.619, 7.686, 21.332], [9.966, 2.592, 17.046], [3.806, 7.684, 22.856], [10.205, 9.436, 22.44], [6.073, 5.91, 18.697], [8.732, 9.438, 21.054], [3.478, 5.935, 21.04], [8.482, 0.848, 17.289], [0.96, 2.435, 20.848], [4.897, 4.102, 18.605], [7.342, 0.744, 19.185], [0.952, 5.939, 20.852], [3.484, 2.433, 21.047], [6.247, 4.191, 22.804], [5.907, 2.268, 18.617], [3.806, 0.682, 22.86], [6.204, 9.463, 18.643], [9.412, 0.516, 15.478], [7.604, 5.918, 17.215], [2.281, 2.774, 17.305], [7.62, 0.687, 21.337], [2.488, 9.378, 17.444], [8.731, 5.938, 21.05], [6.246, 7.681, 22.799], [8.834, 7.552, 17.561], [7.617, 4.188, 21.332], [3.164, 0.863, 17.201], [4.953, 2.434, 22.436], [10.532, 8.726, 16.724], [6.207, 2.441, 20.853], [1.02, 9.396, 14.062], [0.996, 7.687, 22.813], [6.207, 9.43, 20.846], [2.368, 4.184, 21.331], [2.369, 0.683, 21.332], [4.728, 4.536, 13.645], [1.297, 0.893, 16.015], [5.947, 8.849, 13.085], [10.485, 1.974, 15.625], [5.947, 4.88, 12.615], [4.693, 2.365, 16.825], [10.071, 4.202, 19.05], [1.134, 5.603, 16.184], [0.36, 9.989, 15.547], [5.176, 8.773, 16.958], [8.026, 9.311, 17.484], [4.683, 3.937, 15.01], [5.032, 6.278, 12.469], [5.199, 2.525, 15.37], [5.531, 10.003, 15.666], [5.825, 1.563, 14.38], [7.432, 2.671, 17.25], [5.516, 7.641, 12.377]]}, "run_times": ["melt and quench of 2 cells with the learned potential PET-MAD, 64 runs (162 atoms): 2,275 to 5,627 s each on 4 vCPUs (AMD EPYC, Intel Xeon).", "r²SCAN relaxation, 128 runs (162 atoms): 109 to 960 s each on 16 vCPUs (AMD EPYC, Intel Xeon).", "HSE06 single point, 4 runs (162 atoms): 334 to 816 s each on 16 vCPUs (AMD EPYC, Intel Xeon)."]}